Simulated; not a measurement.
{"formula": "BeThN2", "space_group": "Cmcm", "property": "effective masses", "method": {"name": "r²SCAN without spin–orbit coupling or phonons, as the bare bands' conductivity masses, averaged over each edge's carriers at 300 K", "program": "The DFT code and BoltzTraP2 26.3.1", "known_error": "We have no test on the bands of thorium, whose masses depend strongly on the functional."}, "notes": ["A carrier's mass is the harmonic mean over directions.", "The distance to the next band is the least at one k-point, among the states within 0.1 eV of the edge.", "In reality an actinide's 5f bands are much changed by spin–orbit coupling and by correlation, which are left out, so the figures for any edge that is made of them are only a rough guide.", "Coordinates of k are in the reciprocal axes of the conventional cell."], "caution": "Some of these results are doubtful; see the notes after them.", "values": {"electron_mass_mₑ": 0.47, "electron_masses_by_direction_mₑ": {"along a": 0.4, "along b": 0.4, "along c": 0.72}, "electron_density_of_states_mass_mₑ": 0.48, "effective_density_of_conduction_states_at_300_K_per_cm3": 8.3e+18, "conduction_bottom_at": "zone-boundary point k = (0, 1, 0)", "distance_to_the_next_conduction_band_eV": 2.06, "hole_mass_mₑ": 0.52, "hole_masses_by_direction_mₑ": {"along b": 0.42, "along a": 0.5, "along c": 0.77}, "hole_density_of_states_mass_mₑ": 1.2, "effective_density_of_valence_states_at_300_K_per_cm3": 3.4e+19, "valence_top_at": "zone-boundary point k = (0.5, 0.5, 0)", "distance_to_the_next_valence_band_eV": 0.74}, "structure": {"cell": {"a": 3.359, "b": 10.612, "c": 5.293}, "sites": [["Be", "4c", 0, 0.0936, 0.25], ["Th", "4c", 0, 0.3675, 0.25], ["N", "4a", 0, 0, 0], ["N", "4c", 0, 0.6984, 0.25]], "relaxed_in": "r²SCAN", "starting_structure": "a calculated one from the Alexandria database"}, "ground_state": {"method": "r²SCAN", "program": "dft", "energy_above_hull_meV_per_atom": 21, "magnetic_order": "none"}, "notes_on_the_results": {"notes": ["The gap of these bands, 0.18 eV, is well under HSE06's with spin–orbit coupling, 0.54, so their edges may be other states than the real ones, or have other shapes.", "The remaining notes are on the crystal's structure and ground state.", "In r²SCAN, a gap as narrow as this crystal's is often half the real one, or less."]}, "run_times": {"this_property": ["r²SCAN single point with band energies, 2 runs (8 atoms, 216 k-points): 15 s (bands at 102 k-points) and 19 s (bands at 255 k-points) on 4 vCPUs (Intel Xeon).", "r²SCAN single point with band energies, 3 runs (8 atoms, 216 k-points): from 8 s (bands at 283 k-points) to 8 s (bands at 320 k-points) on 16 vCPUs (Intel Xeon), summing to 24 s.", "BoltzTraP2, band interpolation and Boltzmann transport (8 atoms, 2 bands, 600 irreducible k-points): 7 s on 4 vCPUs (AMD EPYC).", "Together these used 9.1 vCPU-minutes."]}}